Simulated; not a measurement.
{"formula": "Ba2(NO3)(OH)3", "space_group": "P-62m", "property": "orbital make-up of the electronic states", "method": {"name": "r²SCAN, with Löwdin's projections of the states", "program": "our DFT code", "known_error": "In our tests on 61 crystals, our DFT code and VASP agreed within 0.05 eV on a centre and 1 point on a share nine times in ten, but another choice of orbitals often changes a share by 10 to 60% of itself, and typically moves a centre by 0.1 eV, or by 0.3 for an early metal's d and 0.7 for a metal's p."}, "notes": ["Our DFT code projects the states on free atoms' orbitals, made orthogonal by Löwdin's method, and our own script averages over energy, so counts and shares are approximate.", "A shell's centre is the mean energy of the middle 80% of its filled states, over all its element's atoms, and its marks are the means around their 10% and 90% points. Its count includes its share of the bonds, so a formally empty shell has one too.", "What a shell has below the lowest energy that is counted, as in the 2s bands of N, O and F, is left out, so its count can be short.", "Energies are from the valence-band top, and states are counted down to −12 eV, or −17 for Ba 5p. A shell may have gaps between its marks, so its centre is a mean and needn't be a level. Weight in a distant band can pull a mark far out, and the centre too.", "The shares of the highest filled and the lowest empty state are means over any states that are degenerate with them. Those within 0.3 eV can differ, since a flatter band nearby can outweigh that state.", "The rest of the states lies in shells that aren't named, such as most elements' outer s, or in no orbital, as between the atoms. Most metals' empty p shells aren't projected on, so their neighbours' counts and shares take in part of that weight.", "The empty d shell of Ba is projected on for the shares, and not for the counts.", "The d shell of Ba is wide enough to take in part of the neighbours' states, so its weight in the filled states can be too high.", "These states are calculated without spin–orbit coupling, which would split Ba 5p.", "The remaining notes are on the crystal's structure and ground state.", "The gap in r²SCAN is typically 20 to 30% too narrow, by our tests."], "values": {"filled_shells": {"Ba 5p": {"electrons_per_atom": 5.9, "centre_eV": -9.98, "lower_mark_eV": -10.5, "upper_mark_eV": -9.0}, "N 2p": {"electrons_per_atom": 1.8, "centre_eV": -8.34, "lower_mark_eV": -8.7, "upper_mark_eV": -7.8}, "H 1s": {"electrons_per_atom": 0.3, "centre_eV": -4.22, "lower_mark_eV": -4.6, "upper_mark_eV": -3.9}, "O 2p": {"electrons_per_atom": 4.9, "centre_eV": -2.34, "lower_mark_eV": -7.5, "upper_mark_eV": -0.4}}, "shares_within_0.3_eV_of_the_valence_band_top_percent": {"O 2p": 91, "Ba 5d": 3, "the rest": 6}, "shares_within_0.3_eV_of_the_conduction_band_bottom_percent": {"O 2p": 54, "N 2p": 37, "Ba 5d": 4, "H 1s": 1, "the rest": 4}, "shares_of_the_highest_filled_state_percent": {"O 2p": 91, "the rest": 9}, "shares_of_the_lowest_empty_state_percent": {"O 2p": 54, "N 2p": 36, "H 1s": 5, "the rest": 5}}, "structure": {"cell": {"a": 6.94, "c": 3.809}, "sites": [["Ba", "2c", "1/3", "2/3", 0], ["N", "1a", 0, 0, 0], ["H", "3g", 0.3092, 0, 0.5], ["O", "3f", 0.8194, 0, 0], ["O", "3g", 0.4484, 0, 0.5]], "relaxed_in": "r²SCAN", "starting_structure": "a measured one from the Crystallography Open Database"}, "ground_state": {"method": "r²SCAN", "program": "our DFT code", "energy_above_hull_meV_per_atom": 0, "magnetic_order": "none"}, "notes_on_the_results": {"notes": ["The highest energy at which Ba 5p holds most of the states is −9.41 eV, and the next band begins 0.65 eV above that."]}, "run_times": {"this_property": ["Our DFT code, r²SCAN single point with density of states, 2 runs (12 atoms, 112 k-points, 1,215-point k-mesh for the density of states): 9 to 12 s each on 16 vCPUs (AMD EPYC).", "Of these, the runs added for the analysis of the shells (methods run: r²SCAN) used 3.2 vCPU-minutes.", "Of these, the runs added for the analysis of the band edges (methods run: r²SCAN) used 2.4 vCPU-minutes.", "A calculation may also rest on runs that weren't added for it."]}}